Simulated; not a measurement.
{"formula": "Ag2BeSnS4", "space_group": "I-4", "property": "Pockels effect", "method": {"name": "r²SCAN perturbation theory for χ⁽²⁾, the Raman tensors, the Born charges and the vibrations at Γ, in a clamped cell at 0 K and at low optical frequency", "program": "The DFT code, with our own scripts for combining those by Veithen, Gonze and Ghosez's formula", "known_error": "In our tests on three crystals whose gaps in r²SCAN are under 1.5 eV, CdSe's r was 0.9 times the measured one, GaAs's 1.4 times, and CuCl's had the wrong sign."}, "notes": ["r is in Voigt's notation, with x, y and z along a, b and c. Symmetry gives the entries that aren't listed, and all change sign in the inverted crystal.", "Each largest value is over all polarisations of the light and directions of the field. The field's sense, which isn't given, is the one that makes r positive, and its parts' signs follow that.", "A field E changes the refractive index n by −n³rE/2.", "The values leave out spin–orbit coupling.", "The remaining notes are on the crystal's structure and ground state.", "r²SCAN puts Cu's and Ag's filled d levels too high, so such a compound's gap is typically 0.6 to 1.1 eV too narrow, and can close."], "values": {"largest_r_pm_per_V": 5.85, "largest_n3r_pm_per_V": 101, "largest_n3r_over_the_permittivity_along_the_field_pm_per_V": 10.6, "of_the_largest_r": {"light_polarised": "at θ = 54° from z and φ = 25° from x", "field": "at θ = 57° from z and φ = 30° from x", "electrons_part_pm_per_V": 4.29, "ions_part_pm_per_V": 1.56, "clamped_permittivity_along_the_field": 9.52, "vibrations_that_give_most": [{"frequency_cm-1": 186, "part_pm_per_V": 1.49, "kinetic_energy": "65% on S, 14% on Sn and 13% on Ag"}, {"frequency_cm-1": 196, "part_pm_per_V": 0.64, "kinetic_energy": "73% on S and 18% on Sn"}, {"frequency_cm-1": 344, "part_pm_per_V": -0.55, "kinetic_energy": "83% on S and 17% on Sn"}]}, "r_pm_per_V": {"r41": -4.19, "r63": -3.75, "r13": -3.21, "r51": -2.95}, "electrons_parts_pm_per_V": {"r41": -2.29, "r63": -2.23, "r13": -3.11, "r51": -3.2}, "ions_parts_pm_per_V": {"r41": -1.9, "r63": -1.52, "r13": -0.1, "r51": 0.25}, "refractive_indices_for_light_polarised": {"across c": 2.592, "along c": 2.557}}, "structure": {"cell": {"a": 5.734, "c": 10.32}, "sites": [["Ag", "2a", 0, 0, 0], ["Ag", "2c", 0, 0.5, 0.25], ["Be", "2b", 0, 0, 0.5], ["Sn", "2d", 0, 0.5, 0.75], ["S", "8g", 0.2079, 0.2273, 0.6133]], "relaxed_in": "r²SCAN", "starting_structure": "a calculated one from the Alexandria database"}, "ground_state": {"method": "r²SCAN", "program": "dft", "energy_above_hull_meV_per_atom": 2, "magnetic_order": "none"}, "notes_on_the_results": {"notes": ["The electrons' response keeps r²SCAN's own gap, which is about 1.4 eV on its k-mesh, though a mesh can miss the band edges. The cell is clamped, as above its acoustic resonances, so the part that a piezoelectric strain adds is left out.", "The product n³r is largest for about the same light and field as r.", "The ratio of n³r to the clamped permittivity along the field is largest for about the same light and field as r."]}, "run_times": {"this_property": ["r²SCAN DFPT Raman tensors and χ⁽²⁾ with their ground state (8 atoms, 4×4×4 k-mesh, 7×7×7 k-mesh for the density and further k-points of its own for the field's response): 4.3 min on 16 vCPUs (AMD EPYC).", "r²SCAN DFPT Γ-point phonons, permittivity and Born charges with their ground state (8 atoms, 128 k-points, 128-point k-mesh for the density and further k-points of its own for the field's response): 47 s on 16 vCPUs (AMD EPYC).", "Together these used 82 vCPU-minutes."]}}